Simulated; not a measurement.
{"material": "amorphous Si₅₈Al₄₂ oxide", "family": "silicate glasses and oxynitrides", "design": {"base": "Si", "second": "Al", "second_percent": 42, "third": null, "third_percent": 0, "fourth": null, "fourth_percent": 0, "nitrogen": 0}, "nominal_atomic_percent": {"Al": 15.05, "O": 64.16, "Si": 20.79}, "method": "One cell of this glass, which learned potentials quenched from the melt and DFT then relaxed. One cell's values scatter about the glass's. Springs kept the hot anions from pairing. So fast a quench leaves more disorder than a real glass has, and the composition may really crystallise or unmix. VASP then calculated the cells in r²SCAN+rVV10 at one k-point, without spin. A cell counts as relaxed if no force is over 0.15 eV/Å. A learned potential proposes how the ions follow a strain or a field, and directions in which it slides are pinned. That can leave one cell's modulus a fifth too high. The moduli are Voigt's averages, an upper bound. Neighbours are counted within 1.32 times the cation's usual distance to its three nearest anions, and their means are over the cations. The mean bond length averages each kind of bond's median. The formation energy is from the elements' crystals and molecules, whose runs had their own cutoff and k-meshes, with no correction. The electrons' responses are plain r²SCAN's. The spectrum is of independent electrons on a finer mesh, with the empty bands raised by HSE06's shift. Tauc's line is fitted where α is 30,000 to 200,000 per cm, and no gap is given where it ends well below the cells' lowest transitions. The index is at 633 nm, from ε∞ in a finite field, with that spectrum's dispersion.", "check_against_measurements": {"summary": "Against measurements on dense films and bulk glasses of oxides and oxynitrides, this method's mean error, and its root-mean-square error in a change, were: density 1% low and 5% (45 cases); Young's modulus 18% low and 21% (29 cases); index 1% high and 3% (34 cases); dielectric constant κ 3% low and 37% (76 cases); Tauc gap 13% low and 23% (31 cases, and 1 with no value). Over amorphous materials of all sorts, they were 1% high and 2% for 50 bond lengths, and 1% high and 13% for 53 coordination numbers. No formation energy or thermal conductivity was compared.", "properties": {"density": {"bar": "met", "least_change_taken_as_resolved": "12%"}, "Young's modulus": {"bar": "missed, with an error in a change of 21% (23% among films), against a bar of 11% and 64% for predicting no change", "least_change_taken_as_resolved": "26%"}, "refractive index": {"bar": "missed, with an error in a change of 4.1% among films, against a bar of 3.5% and 19% for predicting no change", "least_change_taken_as_resolved": "7%"}, "dielectric constant κ": {"bar": "missed, with an error in a change of 37% (45% among films), against a bar of 15% and 90% for predicting no change", "least_change_taken_as_resolved": "57%"}, "Tauc gap": {"bar": "missed, with an error in a change of 23%, against a bar of 9% and 39% for predicting no change", "least_change_taken_as_resolved": "26%"}, "mean bond length": {"bar": "missed, with an error in a change of 2.7% among films, against a bar of 2% and 22% for predicting no change", "least_change_taken_as_resolved": "4%"}, "mean coordination number": {"bar": "missed, with an error in a change of 13% (15% among films), against a bar of 10% and 69% for predicting no change", "least_change_taken_as_resolved": "17%"}}}, "atoms_in_the_cell": {"Al": 14, "O": 63, "Si": 21}, "density_g_per_cm3": 2.275, "youngs_modulus_gpa": 72.176, "mean_coordination": 4.057, "mean_bond_length_angstrom": 1.683, "formation_energy_ev_per_atom": -3.0, "static_dielectric_constant": 4.304, "refractive_index": 1.486, "tauc_gap_ev": 6.4, "bulk_modulus_gpa": 41.814, "shear_modulus_gpa": 29.768, "electronic_dielectric_constant": 2.183, "hse06_gap_between_levels_at_gamma_ev": 5.886, "failures": [], "structure_from_the_learned_potential": {"cubic_cell_side_angstrom": 11.283, "positions_angstrom": {"Al": [[3.799, 9.792, 9.95], [9.196, 6.156, 7.044], [8.0, 10.512, 2.495], [5.819, 0.849, 10.03], [2.871, 11.263, 1.394], [6.3, 1.493, 5.49], [1.495, 4.69, 4.254], [5.75, 9.772, 0.607], [1.188, 8.229, 8.704], [6.357, 2.728, 7.683], [4.292, 4.48, 3.175], [9.703, 3.722, 3.852], [10.967, 4.458, 1.473], [6.87, 4.612, 5.294]], "O": [[1.996, 6.291, 3.806], [2.337, 1.615, 1.231], [1.301, 3.974, 1.082], [4.136, 3.507, 1.513], [6.682, 8.891, 7.848], [2.762, 2.025, 7.692], [5.36, 4.518, 4.473], [2.242, 7.554, 1.367], [1.891, 8.809, 7.226], [7.758, 5.62, 6.347], [8.199, 8.793, 2.618], [9.102, 9.646, 10.892], [6.987, 1.408, 8.73], [6.043, 8.216, 1.319], [9.291, 3.872, 2.019], [0.533, 1.762, 6.625], [2.256, 8.84, 10.21], [9.363, 1.816, 7.612], [5.513, 2.224, 10.978], [1.588, 10.16, 1.118], [10.314, 5.087, 0.008], [10.997, 8.976, 9.165], [6.86, 10.954, 10.852], [7.652, 6.214, 2.099], [4.27, 8.289, 5.866], [7.412, 0.423, 6.259], [5.429, 10.06, 4.448], [9.076, 0.883, 10.027], [2.647, 3.631, 3.293], [4.344, 0.223, 9.075], [9.207, 7.246, 10.348], [9.052, 7.754, 7.665], [5.615, 1.355, 3.951], [10.034, 0.071, 5.81], [5.114, 1.622, 6.913], [5.345, 4.884, 10.9], [3.507, 10.796, 6.721], [6.649, 3.779, 1.616], [5.393, 8.967, 10.259], [4.149, 8.799, 8.338], [1.058, 6.504, 8.656], [8.335, 9.346, 5.786], [7.806, 5.096, 10.134], [11.219, 4.484, 3.365], [4.137, 10.619, 0.233], [6.968, 3.02, 6.084], [3.664, 8.353, 3.375], [8.03, 4.387, 3.922], [3.682, 11.226, 2.887], [11.28, 8.207, 0.313], [5.942, 4.123, 8.5], [8.659, 10.452, 8.175], [6.165, 7.582, 3.911], [9.909, 5.314, 8.676], [9.858, 2.628, 5.113], [5.862, 6.665, 9.024], [8.769, 0.246, 1.329], [10.829, 5.672, 6.499], [8.275, 0.078, 3.917], [0.912, 3.917, 8.157], [1.851, 3.902, 5.77], [4.115, 5.972, 2.353], [6.209, 10.778, 2.094]], "Si": [[6.267, 5.215, 9.611], [8.538, 11.115, 11.117], [1.516, 8.703, 0.504], [7.02, 7.707, 2.482], [2.482, 3.107, 1.709], [1.558, 2.942, 7.019], [10.274, 1.597, 6.259], [5.188, 11.222, 3.329], [0.197, 5.359, 7.963], [8.526, 10.902, 5.398], [5.654, 8.224, 8.846], [10.166, 8.54, 10.454], [5.45, 3.568, 0.529], [3.391, 9.165, 6.889], [3.847, 0.841, 7.573], [7.827, 4.632, 2.294], [2.97, 7.024, 2.732], [8.237, 9.071, 7.382], [4.915, 8.521, 4.378], [9.33, 5.665, 10.196], [8.543, 0.751, 8.494]]}}, "structure_relaxed_by_dft": {"cubic_cell_side_angstrom": 11.298, "positions_angstrom": {"Al": [[3.806, 9.806, 9.963], [9.208, 6.167, 7.061], [8.015, 10.528, 2.491], [5.824, 0.846, 10.047], [2.886, 11.277, 1.393], [6.3, 1.503, 5.494], [1.498, 4.691, 4.251], [5.761, 9.791, 0.604], [1.192, 8.24, 8.721], [6.369, 2.73, 7.698], [4.301, 4.481, 3.179], [9.708, 3.756, 3.871], [10.979, 4.453, 1.481], [6.879, 4.62, 5.312]], "O": [[2.006, 6.285, 3.782], [2.356, 1.614, 1.233], [1.3, 3.979, 1.089], [4.143, 3.51, 1.517], [6.694, 8.89, 7.858], [2.756, 2.023, 7.69], [5.375, 4.531, 4.476], [2.271, 7.559, 1.349], [1.904, 8.804, 7.243], [7.764, 5.626, 6.373], [8.203, 8.808, 2.606], [9.114, 9.658, 10.904], [6.988, 1.404, 8.747], [6.03, 8.236, 1.325], [9.297, 3.896, 2.038], [0.517, 1.772, 6.636], [2.264, 8.855, 10.217], [9.361, 1.822, 7.62], [5.536, 2.218, 11.006], [1.611, 10.164, 1.124], [10.32, 5.095, 0.025], [11.017, 8.995, 9.179], [6.872, 10.968, 10.864], [7.652, 6.227, 2.091], [4.283, 8.302, 5.87], [7.405, 0.428, 6.26], [5.447, 10.068, 4.441], [9.092, 0.887, 10.038], [2.655, 3.636, 3.294], [4.346, 0.231, 9.088], [9.227, 7.258, 10.365], [9.073, 7.766, 7.68], [5.629, 1.358, 3.951], [10.029, 0.081, 5.816], [5.122, 1.624, 6.927], [5.351, 4.883, 10.924], [3.515, 10.806, 6.734], [6.655, 3.777, 1.635], [5.407, 8.987, 10.271], [4.165, 8.816, 8.349], [1.043, 6.515, 8.686], [8.339, 9.361, 5.798], [7.813, 5.118, 10.155], [11.234, 4.485, 3.37], [4.151, 10.637, 0.229], [6.967, 3.027, 6.094], [3.674, 8.356, 3.376], [8.036, 4.417, 3.939], [3.7, 11.235, 2.884], [0.008, 8.221, 0.311], [5.957, 4.123, 8.523], [8.655, 10.469, 8.187], [6.176, 7.587, 3.915], [9.92, 5.322, 8.696], [9.854, 2.643, 5.116], [5.857, 6.672, 9.048], [8.79, 0.243, 1.325], [10.838, 5.683, 6.516], [8.275, 0.069, 3.918], [0.908, 3.922, 8.163], [1.851, 3.903, 5.768], [4.141, 5.974, 2.351], [6.226, 10.798, 2.085]], "Si": [[6.272, 5.221, 9.634], [8.55, 11.129, 11.126], [1.533, 8.711, 0.499], [7.02, 7.72, 2.479], [2.49, 3.109, 1.708], [1.551, 2.947, 7.021], [10.272, 1.609, 6.263], [5.209, 11.238, 3.326], [0.191, 5.367, 7.983], [8.522, 10.917, 5.403], [5.665, 8.235, 8.862], [10.185, 8.554, 10.469], [5.46, 3.565, 0.539], [3.402, 9.172, 6.898], [3.85, 0.844, 7.58], [7.827, 4.649, 2.307], [2.989, 7.026, 2.719], [8.25, 9.081, 7.394], [4.927, 8.53, 4.378], [9.343, 5.673, 10.218], [8.545, 0.754, 8.507]]}}, "run_times": ["melt and quench on the learned potential PET-MAD-S 1.6 (with VASP's single points, to correct its pressure), 6 runs (98 to 103 atoms): 3,547 to 4,062 s each on 4 vCPUs (Intel Xeon).", "r²SCAN+rVV10 relaxation in VASP, 6 runs (98 to 103 atoms): 172 to 401 s each on 16 vCPUs (AMD EPYC, Intel Xeon).", "r²SCAN response to a field in VASP, 4 runs (98 to 103 atoms): 856 to 1,540 s each on 16 vCPUs (AMD EPYC).", "r²SCAN+rVV10 force constants in VASP, 4 runs (98 to 103 atoms): 443 to 659 s each on 16 vCPUs (AMD EPYC).", "r²SCAN+rVV10 elastic constants in VASP, 6 runs (98 to 103 atoms): 462 to 969 s each on 16 vCPUs (AMD EPYC, Intel Xeon).", "HSE06 levels in VASP, 4 runs (98 to 103 atoms): 60 to 290 s each on 16 vCPUs (AMD EPYC, Intel Xeon).", "r²SCAN optical spectrum in VASP, 4 runs (98 to 103 atoms): 376 to 1,149 s each on 16 vCPUs (AMD EPYC, Intel Xeon).", "r²SCAN response to a field in VASP (again, by damped steps, as the Born charges had missed their sum rule), 2 runs (98 to 103 atoms): 1,344 to 1,380 s each on 16 vCPUs (AMD EPYC, Intel Xeon)."]}